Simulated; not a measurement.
{"property": "hyperfine couplings of a paramagnetic defect, as ESR and ENDOR would see them", "host": "β-Ga₂O₃", "formula": "Ga2O3", "defect": "Ag on a site of Ga", "symbol": "Ag_Ga", "charge": 0, "spin_S": "1", "lies_on": "site 2 of Ga's 2 kinds (6 O at a mean 2.00 Å in the crystal)", "method": "Every coupling is calculated by DFT, and not measured, in the plane-wave PAW program VASP 6.6.1 (a patched build), with the tensors as in Szász, Hornos, Marsman and Gali (Phys. Rev. B 88, 075202). Each is under its method's name: the screened hybrid HSE06; DD-PBE0, an unscreened hybrid with a share of 1/ε∞ = 0.265 of exact exchange (with ε∞ from r²SCAN in our DFT code); the meta-GGA r²SCAN; or the GGA PBEsol. With less exact exchange a trapped carrier tends to spread further. The cell has 170 sites, on r²SCAN's lattice from our DFT code, with the Γ point alone, a cutoff of 405 eV and the PAW files Ag_sv_GW, Ga_d_GW and O. The starting structure and the spin came from an earlier search over sites, shapes and spins, in r²SCAN and HSE06 in our DFT code. HSE06 relaxed it at that spin, aiming at forces under 0.05 eV/Å. Each method was then made self-consistent at that one structure and spin, from HSE06's orbitals. The contact term includes VASP's perturbative term for the core's polarisation at Ag and O, which VASP finds with a GGA's potential in every method. It leaves out the frozen core's polarisation at Ga. No zero-field splitting is given, since this method can't give one for spins on heavier atoms or on separate anions. The calculation is scalar-relativistic, with no spin–orbit coupling, and so has no g shift and no orbital term. It has no vibrations either. Nuclear spins, moments and abundances are from EasySpin's table, after Stone (IAEA INDC(NDS)-0658 and 0650).", "lab_check": "For transition-metal guests' own nuclei, the method missed its check against 28 measured couplings: HSE06's median error in a coupling's size was 39%, with 8 within 30%. DD-PBE0's was 39%, r²SCAN's 51% and PBEsol's 48%. Even the 16 d³ and d⁵ ions of V to Fe, which have little orbital moment, were all too small in size in HSE06, by 30 to 57%. The 5 d⁷ and d⁸ ions of Co, Ni and Cu, whose orbital term is left out, were all too large, by 15 to 216%. For nuclei other than transition-metal guests' own, the method passed its check against 73 measured couplings of 45 centres: HSE06's median error in a coupling's size was 7%, with 65 within 30%. DD-PBE0's was 7%, r²SCAN's 10% and PBEsol's 19%. HSE06's median error in 16 measured quadrupole couplings' sizes was 8%, and 58 of 71 centres had the point group of their source's model. Signs weren't checked, and many of the measured values were read from abstracts or from others' tables. Another 8 measured centres have no finished calculation.", "known_error": "In tests in HSE06 on a few centres, the largest coupling of the atom with the most spin changed by up to 7% in a cell twice as large (5 centres, in SiC, AlN, Si₃N₄ and HfO₂), by up to 3% with a higher cutoff and finer grids (9 centres), and by under 1% when relaxed further (10). In the first two of those tests, weaker couplings changed by up to 11% and 6%. All of those were at the Γ point. For five more centres in smaller cells of InGaZnO₄, In₂O₃ and ZnO, three of them at a mean-value point, the higher cutoff and finer grids changed none by over 4%. In narrower gaps the spin reaches further, and the errors are larger: for Se⁺ in Si, in PBEsol, 512 sites on a mesh changed the nearest Si's coupling by about 20%, and a weaker one by over a factor of two. Each PAW file was tested on a few small radicals or free ions, against all-electron X2C in PySCF in the same functional, with the coupling's operator by our own code. Each isotope below has VASP's error in a for the worst test with s-like spin, and for the worst with pure p or d spin, whose a comes from polarisation alone, where there was such a test. Those errors are percentages of the all-electron HSE06 value, and a positive one lies on the side away from zero. With p or d spin, much of r²SCAN's and PBEsol's difference from HSE06 in a is this error in the core's treatment, so b and the atoms' spins compare the functionals more fairly. The field gradients weren't tested in that way. Quadrupole couplings of B, Zn, Ga, Ge and In may be somewhat off. Searching 47 defects again, with three times the random moves, found a state that was over 0.1 eV lower at 5 of their 154 stable charges (3%), all in oxides.", "definitions": "Couplings are for H = S·A·I, with the state's whole spin S, and include the sign of the isotope's magnetic moment. The isotropic part a is the contact term. The axial part b is half of the dipolar principal value of largest size, so an axial tensor has a + 2b along its axis and a − b across it. At g = 2, 28.0 MHz splits a line by 1 mT. Vzz is the electric field gradient's principal value of largest size, and η is |Vxx − Vyy|/|Vzz|. In the methods other than HSE06, b and Vzz are from the principal values whose axes lie nearest to HSE06's. An atom's spin is the net spin, in electrons, of all the space that is nearer to it than to any other atom, so a vacancy's is shared among its neighbours. The parts by angular momentum are those within its PAW sphere, which misses much of a diffuse orbital and can take in some of a neighbour's. Places are in Å from the defect's middle. They and the axes are in the Cartesian frame of the primitive cell below. A small v is a vacancy.", "notes": ["Another state, with S = 0, was relaxed too, and in HSE06 lies 0.28 eV above this one.", "Spin lies in the d shell of Ag. Except in high-spin d⁵ and octahedral d³, the missing orbital term can change its couplings by up to a factor of three, or even their sign."], "structure_in_HSE06": {"in_words": "One Ag lies on a 6-fold site of Ga, with 6 O at 2.08 to 2.18 Å.", "atoms_as_element_x_y_z_spin": ["Ag 0.00 0.00 0.00 0.85", "O -2.03 0.00 -0.43 0.14", "O 0.43 -1.65 -1.24 0.23", "O 0.42 1.65 -1.24 0.23", "O 1.99 0.00 0.71 0.19", "O -0.14 1.64 1.43 0.15", "O -0.14 -1.64 1.43 0.15"]}, "spin_on_all_atoms_by_element": {"HSE06": {"Ag": 0.85, "Ga": 0.0, "O": 1.15}, "DD-PBE0": {"Ag": 0.86, "Ga": 0.0, "O": 1.14}, "r²SCAN": {"Ag": 0.81, "Ga": 0.01, "O": 1.18}, "PBEsol": {"Ag": 0.77, "Ga": 0.02, "O": 1.2}}, "isotopes": {"¹⁰⁷Ag": {"I": "1/2", "γ/2π_MHz/T": -1.731, "natural_abundance_percent": 51.839, "tests_on_radicals": {"with pure d spin": {"all_electron_a_in_HSE06_MHz": 108, "VASP's_error_percent": {"HSE06": 2}}, "with s-like spin": {"all_electron_a_in_HSE06_MHz": -1759, "VASP's_error_percent": {"HSE06": 1, "r²SCAN": 1, "PBEsol": 0}}, "VASP's_error_in_b_in_HSE06_percent": 1}}, "¹⁷O": {"I": "5/2", "γ/2π_MHz/T": -5.774, "Q_barn": -0.0256, "natural_abundance_percent": 0.038, "tests_on_radicals": {"with s-like spin": {"all_electron_a_in_HSE06_MHz": -275, "VASP's_error_percent": {"HSE06": 3, "r²SCAN": 15, "PBEsol": 6}}, "with pure p spin": {"all_electron_a_in_HSE06_MHz": -58.8, "VASP's_error_percent": {"HSE06": 5, "r²SCAN": 69, "PBEsol": 19}}, "VASP's_error_in_b_in_HSE06_percent": 2}}, "⁶⁹Ga": {"I": "3/2", "γ/2π_MHz/T": 10.248, "Q_barn": 0.171, "natural_abundance_percent": 60.108, "tests_on_radicals": {"with s-like spin": {"all_electron_a_in_HSE06_MHz": 1783, "VASP's_error_percent": {"HSE06": -1, "r²SCAN": -3, "PBEsol": 0}}, "with pure p spin": {"all_electron_a_in_HSE06_MHz": -310, "VASP's_error_percent": {"HSE06": 22, "r²SCAN": 31, "PBEsol": 5}}, "VASP's_error_in_b_in_HSE06_percent": -2}}}, "about_the_shells": "No symmetry was imposed on the runs. The approximate point group has those of the crystal's operations that keep the nearby atoms within 0.07 Å (0.2 Å in a flexible network, if its bonds match), and the main spins and their couplings within 15%, in HSE06 or on a mesh if one was run. Spins and tensors are averaged over it, since the supercell and its k-point often have less symmetry than the defect. Where they split like nuclei by more than that, the group found is too low. A shell is the nuclei of one element that lie about as far from the defect's middle and whose principal values match within about 5% of the largest, by symmetry or by chance. Its values are their mean, and its place, neighbours and axis are those of one of them. Only the defect's own atoms, those with the most spin and the most strongly coupled are given, and none that lies nearly as close to the defect's image in the next cell. The values are for one frozen structure, whose spin can be gathered on fewer atoms than ESR finds. A real centre that hops or tunnels between like distortions shows their average, and one on another of the host's sites may differ.", "approximate_point_group": "Cs", "shells": [{"nucleus": "¹⁰⁷Ag", "count": 1, "role": "the defect's own and the one with the most spin in HSE06", "place_Å": "0.00 0.00 0.00", "neighbours": "6 O at 2.08 to 2.18 Å", "spin_on_each_atom": {"HSE06": 0.854, "DD-PBE0": 0.863, "r²SCAN": 0.815, "PBEsol": 0.773}, "spin_in_its_sphere_in_HSE06": {"s": -0.01, "p": -0.01, "d": 0.896, "f": -0.001}, "isotropic_a_MHz": {"HSE06": 99.2, "DD-PBE0": 102, "r²SCAN": 84.7, "PBEsol": 49.4}, "core's_part_of_a_in_HSE06_MHz": 18.6, "axial_b_MHz": {"HSE06": 3.01, "DD-PBE0": 3.03, "r²SCAN": 2.68, "PBEsol": 2.64}, "principal_values_in_HSE06_MHz": [105, 97.0, 95.4], "axis_of_b_in_HSE06": "-0.39 0.00 0.92"}, {"nucleus": "¹⁷O", "count": 2, "place_Å": "0.43 -1.65 -1.24", "from_the_nearest_atom_with_the_most_spin_Å": 2.11, "neighbours": "2 Ga at 1.83 to 1.93 Å and 1 Ag at 2.11 Å", "spin_on_each_atom": {"HSE06": 0.229, "DD-PBE0": 0.229, "r²SCAN": 0.224, "PBEsol": 0.218}, "spin_in_its_sphere_in_HSE06": {"s": 0.01, "p": 0.2}, "isotropic_a_MHz": {"HSE06": -34.4, "DD-PBE0": -34.8, "r²SCAN": -37.7, "PBEsol": -27.6}, "core's_part_of_a_in_HSE06_MHz": 16.3, "axial_b_MHz": {"HSE06": -19.6, "DD-PBE0": -19.7, "r²SCAN": -18.9, "PBEsol": -17.5}, "principal_values_in_HSE06_MHz": [-73.7, -14.9, -14.7], "axis_of_b_in_HSE06": "-0.29 0.83 0.48", "quadrupole_coupling_eQVzz/h_MHz": {"HSE06": 6.12, "DD-PBE0": 6.11, "r²SCAN": 5.83, "PBEsol": 5.83}, "η_in_HSE06": 0.35}, {"nucleus": "¹⁷O", "count": 1, "place_Å": "-2.03 0.00 -0.43", "from_the_nearest_atom_with_the_most_spin_Å": 2.08, "neighbours": "2 Ga at 1.81 to 1.82 Å and 1 Ag at 2.08 Å", "spin_on_each_atom": {"HSE06": 0.137, "DD-PBE0": 0.136, "r²SCAN": 0.14, "PBEsol": 0.14}, "spin_in_its_sphere_in_HSE06": {"s": 0.012, "p": 0.117}, "isotropic_a_MHz": {"HSE06": -46.6, "DD-PBE0": -46.8, "r²SCAN": -48.2, "PBEsol": -43.3}, "core's_part_of_a_in_HSE06_MHz": 9.03, "axial_b_MHz": {"HSE06": -11.8, "DD-PBE0": -11.8, "r²SCAN": -11.8, "PBEsol": -11.2}, "principal_values_in_HSE06_MHz": [-70.2, -34.9, -34.6], "axis_of_b_in_HSE06": "0.99 0.00 0.14", "quadrupole_coupling_eQVzz/h_MHz": {"HSE06": 7.56, "DD-PBE0": 7.53, "r²SCAN": 7.41, "PBEsol": 7.5}, "η_in_HSE06": 0.17}, {"nucleus": "¹⁷O", "count": 1, "place_Å": "1.99 0.00 0.71", "from_the_nearest_atom_with_the_most_spin_Å": 2.12, "neighbours": "3 Ga at 1.87 to 2.08 Å and 1 Ag at 2.12 Å", "spin_on_each_atom": {"HSE06": 0.185, "DD-PBE0": 0.184, "r²SCAN": 0.188, "PBEsol": 0.187}, "spin_in_its_sphere_in_HSE06": {"s": 0.009, "p": 0.163}, "isotropic_a_MHz": {"HSE06": -31.2, "DD-PBE0": -31.6, "r²SCAN": -33.4, "PBEsol": -25.0}, "core's_part_of_a_in_HSE06_MHz": 13.6, "axial_b_MHz": {"HSE06": -16.3, "DD-PBE0": -16.3, "r²SCAN": -16.2, "PBEsol": -15.4}, "principal_values_in_HSE06_MHz": [-63.8, -14.9, -14.9], "axis_of_b_in_HSE06": "0.89 0.00 0.45", "quadrupole_coupling_eQVzz/h_MHz": {"HSE06": 2.06, "DD-PBE0": 2.05, "r²SCAN": 1.91, "PBEsol": 1.94}, "η_in_HSE06": 0.74}, {"nucleus": "¹⁷O", "count": 2, "place_Å": "-0.14 1.64 1.43", "from_the_nearest_atom_with_the_most_spin_Å": 2.18, "neighbours": "3 Ga at 1.86 to 2.05 Å and 1 Ag at 2.18 Å", "spin_on_each_atom": {"HSE06": 0.148, "DD-PBE0": 0.147, "r²SCAN": 0.154, "PBEsol": 0.158}, "spin_in_its_sphere_in_HSE06": {"s": 0.008, "p": 0.131}, "isotropic_a_MHz": {"HSE06": -28.5, "DD-PBE0": -28.8, "r²SCAN": -30.8, "PBEsol": -24.4}, "core's_part_of_a_in_HSE06_MHz": 10.8, "axial_b_MHz": {"HSE06": -13.2, "DD-PBE0": -13.1, "r²SCAN": -13.4, "PBEsol": -13.0}, "principal_values_in_HSE06_MHz": [-54.9, -15.3, -15.3], "axis_of_b_in_HSE06": "0.06 0.79 0.61", "quadrupole_coupling_eQVzz/h_MHz": {"HSE06": -2.23, "DD-PBE0": -2.22, "r²SCAN": -2.12, "PBEsol": -2.15}, "η_in_HSE06": 0.4}, {"nucleus": "⁶⁹Ga", "count": 2, "place_Å": "0.00 -3.08 -0.01", "from_the_nearest_atom_with_the_most_spin_Å": 3.08, "neighbours": "6 O at 1.93 to 2.06 Å", "spin_on_each_atom": {"HSE06": -0.002, "DD-PBE0": -0.002, "r²SCAN": -0.002, "PBEsol": 0.0}, "spin_in_its_sphere_in_HSE06": {"s": -0.002, "p": -0.002}, "isotropic_a_MHz": {"HSE06": -20.1, "DD-PBE0": -20.1, "r²SCAN": -20.9, "PBEsol": -17.3}, "axial_b_MHz": {"HSE06": 0.3, "DD-PBE0": 0.29, "r²SCAN": 0.31, "PBEsol": 0.45}, "principal_values_in_HSE06_MHz": [-20.7, -20.1, -19.5], "quadrupole_coupling_eQVzz/h_MHz": {"HSE06": -5.62, "DD-PBE0": -5.66, "r²SCAN": -5.24, "PBEsol": -5.07}, "η_in_HSE06": 0.81}, {"nucleus": "⁶⁹Ga", "count": 2, "place_Å": "1.75 1.54 2.09", "from_the_nearest_atom_with_the_most_spin_Å": 3.13, "neighbours": "6 O at 1.93 to 2.09 Å", "spin_on_each_atom": {"HSE06": -0.003, "DD-PBE0": -0.003, "r²SCAN": -0.003, "PBEsol": -0.002}, "spin_in_its_sphere_in_HSE06": {"s": -0.002, "p": -0.002}, "isotropic_a_MHz": {"HSE06": -15.4, "DD-PBE0": -15.3, "r²SCAN": -16.7, "PBEsol": -14.9}, "axial_b_MHz": {"HSE06": 0.17, "DD-PBE0": 0.17, "r²SCAN": 0.14, "PBEsol": 0.12}, "principal_values_in_HSE06_MHz": [-15.7, -15.4, -15.0], "axis_of_b_in_HSE06": "0.58 0.58 0.57", "quadrupole_coupling_eQVzz/h_MHz": {"HSE06": 12.4, "DD-PBE0": 12.5, "r²SCAN": 12.0, "PBEsol": 11.9}, "η_in_HSE06": 0.2}, {"nucleus": "⁶⁹Ga", "count": 2, "place_Å": "-0.12 -1.54 -2.98", "from_the_nearest_atom_with_the_most_spin_Å": 3.36, "neighbours": "4 O at 1.83 to 1.86 Å", "spin_on_each_atom": {"HSE06": 0.001, "DD-PBE0": 0.001, "r²SCAN": 0.002, "PBEsol": 0.003}, "spin_in_its_sphere_in_HSE06": {"s": -0.001, "p": -0.001, "d": 0.003}, "isotropic_a_MHz": {"HSE06": -10.5, "DD-PBE0": -10.6, "r²SCAN": -10.6, "PBEsol": -5.21}, "axial_b_MHz": {"HSE06": 1.05, "DD-PBE0": 1.04, "r²SCAN": 1.13, "PBEsol": 1.26}, "principal_values_in_HSE06_MHz": [-11.9, -11.1, -8.36], "axis_of_b_in_HSE06": "0.53 -0.52 0.67", "quadrupole_coupling_eQVzz/h_MHz": {"HSE06": 13.0, "DD-PBE0": 13.0, "r²SCAN": 12.8, "PBEsol": 13.0}, "η_in_HSE06": 0.73}], "agreement_between_methods": {"about": "Each is against HSE06. The overlap is 1 − Σ|s − s′|/Σ(|s| + |s′|) over all atoms, and is 1 where their spins are the same. The counts and the mean are over the shells above that have a principal value of 5 MHz or more in HSE06, and the mean is of the changes' sizes, in the principal value whose axis lies nearest to that of HSE06's largest. DD-PBE0 has nearly HSE06's share of exact exchange in this host, so their agreement is little test.", "DD-PBE0": {"overlap_of_the_atoms'_spins": 1.0, "shells_with_the_same_sign_of_a": "8 of 8", "same_strongest_shell": true, "mean_change_in_the_largest_principal_value_percent": 1}, "r²SCAN": {"overlap_of_the_atoms'_spins": 0.98, "shells_with_the_same_sign_of_a": "8 of 8", "same_strongest_shell": true, "mean_change_in_the_largest_principal_value_percent": 5}, "PBEsol": {"overlap_of_the_atoms'_spins": 0.95, "shells_with_the_same_sign_of_a": "8 of 8", "same_strongest_shell": false, "mean_change_in_the_largest_principal_value_percent": 18}}, "host_crystal": {"space_group": "C2/m", "primitive_cell_Å": ["0.0000 3.0398 0.0000", "-1.3888 0.0000 5.6410", "6.1283 -1.5199 0.0022"], "supercell_matrix": [[-2, -2, -1], [-4, 1, 0], [1, -1, -2]], "nearest_image_Å": 12.6}, "run_times": ["a rough start in PBEsol or PBEsol+U, an HSE06 relaxation, and the couplings in HSE06 and then in the three other methods, in VASP (170 atoms): 10,547 s on 32 vCPUs (AMD EPYC).", "a rough start in PBEsol or PBEsol+U and an HSE06 relaxation of the other state, in VASP (170 atoms): 8,002 s on 32 vCPUs (Intel Xeon)."]}